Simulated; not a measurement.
{"formula": "Y8ZnTe4S3", "space_group": "R-3m", "property": "optical response and colour of a metal", "method": {"name": "r²SCAN+rVV10", "program": "dft", "known_error": "In our tests on 21 metals, its reflectance near 633 nm missed the measured one by 4 percentage points in the median, but by 19 to 28 in copper, TiN and AuAl₂, and in an earlier test by 38 in VN."}, "notes": ["The spectrum is that of independent particles, without local fields or spin–orbit coupling. The free electrons' damping isn't calculated, but taken as 0.1 eV. The transitions between bands are smeared by 0.1 eV, and their lifetimes, which would smooth peaks and dips, are left out.", "A reflectance is a flat surface's at normal incidence, and the colour is that of its mirror reflection in daylight. They and ε are means over polarisations. The film is free-standing and has that mean ε, and the sunlight is AM1.5G. The sphere is far smaller than the wavelength, and a value for a range is a mean over photon energy.", "The lowest plasmon is taken as the first energy at which ε₁ rises through zero with an ε₂ under 2, or under 5 if that zero is sharp. The strongest peak of energy loss can lie far higher. Over 8 eV ε₁ often grazes zero, so the plasmon can be many eV wide, and another zero could have counted. Its energy hasn't been tested against measurement."], "values": {"unscreened_plasma_energy_of_free_electrons_eV": 2.65, "least_unscreened_plasma_energy_over_polarisations_eV": 2.06, "polarisation_of_plasmon_and_onset": "across c", "lowest_plasmon_eV": 16.36, "interband_onset_eV": null, "reflectance_percent": {"450 nm": 25, "550 nm": 32, "633 nm": 37, "650 nm": 39}, "permittivity_at_633_nm": {"ε1": 0.19, "ε2": 7.3}, "interband_ε2": {"0.5 eV": 43, "0.75 eV": 25, "1 eV": 18, "1.25 eV": 13, "1.5 eV": 14, "2 eV": 7.2, "3 eV": 5.6, "5 eV": 7.9}, "colour_CIELAB": {"L*": 64, "a*": 2, "b*": 10, "C*": 10}, "sunlight_absorbed_by_an_opaque_piece_percent": 55, "daylight_through_a_10_nm_film_percent": 52, "width_of_hyperbolic_range_eV": 0.0, "absorption_of_a_small_sphere_in_water_um2_per_um3": {"400 to 700 nm": 24, "700 to 1350 nm": 11}, "mean_interband_ε2_from_800_to_2500_nm": 20}, "structure": {"cell": {"a": 8.197, "c": 20.909}, "sites": [["Y", "6c", 0, 0, 0.2643], ["Y", "18h", 0.1671, 0.8329, 0.5952], ["Zn", "3a", 0, 0, 0], ["Te", "3b", 0, 0, 0.5], ["Te", "9d", 0.5, 0, 0.5], ["S", "9e", 0.5, 0, 0]], "relaxed_in": "r²SCAN+rVV10", "starting_structure": "a calculated one from the Alexandria database"}, "ground_state": {"method": "r²SCAN+rVV10", "program": "dft", "energy_above_hull_meV_per_atom": 34, "magnetic_order": "none"}, "notes_on_the_results": {"notes": ["The free electrons' plasma energy is 2.65 eV (2.9 across c and 2.1 along c). The plasmon is given for light polarised across c, where the crystal conducts best. That polarisation's ε₁ first rises through zero at 2.10 eV, but with an ε₂ of 5.6 that is too damped to count as a plasmon. The lowest zero that is sharp, or has little loss, is the plasmon at 16.36 eV.", "Up to 8 eV, the mean ε₂ of the transitions between bands has a local peak of 8.2 at 4.9 eV. For light polarised across c, the ε₂ of the transitions between bands is already over 1 at 0.3 eV, the lowest energy that is looked at, so no onset is given. A clear window, in which it stays under 1 just above the plasmon, is looked for only where the plasmon lies under 5 eV.", "At 633 nm, by axis, ε is −0.78 + 6.3i across c and 2.1 + 9.3i along c.", "Between 0.5 and 5 eV, a small sphere of it in water absorbs with its most prominent peak at 3.28 eV, where its cross-section for each volume is 27 μm² per μm³ and ε is 2.4 + 4.9i for the polarisation that absorbs most. By 5 eV that cross-section has risen further, to 41. The sphere's plasmon needs ε₁ near −3.5 and a small ε₂.", "From 0.56 eV to 1.61 eV, ε₁ is negative for one polarisation and positive for another, and that is the widest of several such stretches. But to count as hyperbolic it has to be larger in size than ε₂ in both, and no such range is 0.05 eV wide. Within that stretch it comes nearest at 1.24 eV, where ε is −8.1 + 14i across c and 9.1 + 13i along c."]}, "run_times": {"this_property": ["r²SCAN+rVV10 single point with independent-particle optics (16 atoms, 196 k-points, 244 bands, k·p interpolation between the k-points): 63 s on 16 vCPUs (AMD EPYC)."]}}